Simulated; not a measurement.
{"formula": "Sc2Ge", "space_group": "Pnma", "property": "plasma frequency and Fermi velocity", "method": {"name": "r²SCAN", "program": "The DFT code and BoltzTraP2 26.3.1", "known_error": "In our tests on 28 metals, its plasma frequencies missed the measured ones by 13% in the median and were mostly too high, most of all in the magnets Fe and FeSn, at 1.7 and 2.6 times the measured."}, "notes": ["BoltzTraP2 interpolated the bands from 968 irreducible k-points. The sums over the Fermi surface are at 300 K, without spin–orbit coupling. The plasma frequency is Drude's, unscreened. All electrons are taken to have one mean free path λ, which isn't calculated. Correlations that make electrons heavier are left out."], "structure": {"cell": {"a": 6.173, "b": 4.231, "c": 9.273}, "sites": [["Sc", "4c", 0.0621, 0.25, 0.2081], ["Sc", "4c", 0.1677, 0.25, 0.5444], ["Ge", "4c", 0.2157, 0.25, 0.8631]], "relaxed_in": "r²SCAN", "starting_structure": "a calculated one from the Open Quantum Materials Database"}, "values": {"plasma_frequency_eV": 1.68, "rms_fermi_velocity_1e5_m_per_s": 2.36, "resistivity_times_mean_free_path_1e-16_ohm_m2": 44.3, "lowest_plasma_frequency_eV": 1.14, "highest_plasma_frequency_eV": 2.01, "resistivity_times_mean_free_path_along_best_axis_1e-16_ohm_m2": 31.3, "resistivity_times_mean_free_path_along_worst_axis_1e-16_ohm_m2": 84.3}, "ground_state": {"method": "r²SCAN", "program": "dft", "energy_above_hull_meV_per_atom": 81, "magnetic_order": "none"}, "notes_on_the_results": {"notes": ["The plasma frequency is 2.01 eV along a, 1.77 along b and 1.14 along c, with a root mean square of 1.68. On their own k-mesh, these sums have 0.39 states per eV and atom at the Fermi level.", "The resistivity times λ is 31.3 × 10⁻¹⁶ Ω m² along a, 41.7 along b and 84.3 along c, with a harmonic mean of 44.3."]}, "run_times": {"this_property": ["r²SCAN single point with band energies, 7 runs (12 atoms, 210 k-points): from 11 s (bands at 160 k-points) to 36 s (bands at 968 k-points) on 16 vCPUs (AMD EPYC), summing to 2.3 min.", "BoltzTraP2, band interpolation and Boltzmann transport, 4 runs (12 atoms, 10 bands): from 3 s (160 irreducible k-points) to 8 s (968 irreducible k-points) on 4 vCPUs (AMD EPYC), summing to 19 s.", "Together these used 38 vCPU-minutes."]}}